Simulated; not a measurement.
{"formula": "Mg2Pd8Bi", "space_group": "Immm", "property": "orbital make-up of the electronic states", "method": {"name": "r²SCAN, with Löwdin's projections of the states", "program": "our DFT code", "known_error": "In our tests on 61 crystals, our DFT code and VASP agreed within 0.05 eV on a centre and 1 point on a share nine times in ten, but another choice of orbitals often changes a share by 10 to 60% of itself, and typically moves a centre by 0.1 eV, or by 0.3 for an early metal's d and 0.7 for a metal's p."}, "notes": ["Our DFT code projects the states on free atoms' orbitals, made orthogonal by Löwdin's method, and our own script averages over energy, so counts and shares are approximate.", "A shell's centre is the mean energy of the middle 80% of its filled states, over all its element's atoms, and its marks are the means around their 10% and 90% points. Its count includes its share of the bonds, so a formally empty shell has one too.", "Energies are from the Fermi level, and states are counted down to −12 eV, or −17 for Bi 6s and Bi 6p. A shell may have gaps between its marks, so its centre is a mean and needn't be a level. Weight in a distant band can pull a mark far out, and the centre too.", "Densities of states are of both spins, and are converged to about 5%, except beside narrow peaks and in dips. Those at the Fermi level are averaged over about 0.1 eV, so beside a steep edge they take in its tail.", "The rest of the states lies in shells that aren't named, such as most elements' outer s, or in no orbital, as between the atoms. Most metals' empty p shells aren't projected on, so their neighbours' counts and shares take in part of that weight.", "These states are calculated without spin–orbit coupling, which would split Bi 6p."], "structure": {"cell": {"a": 4.527, "b": 5.926, "c": 13.671}, "sites": [["Mg", "4i", 0, 0, 0.1852], ["Pd", "4g", 0, 0.2289, 0], ["Pd", "4j", 0.5, 0, 0.3262], ["Pd", "8l", 0, 0.2674, 0.346], ["Bi", "2c", 0.5, 0.5, 0]], "relaxed_in": "r²SCAN", "starting_structure": "a calculated one from the Alexandria database"}, "values": {"filled_shells": {"Pd 4d": {"electrons_per_atom": 9.5, "centre_eV": -2.6, "lower_mark_eV": -4.3, "upper_mark_eV": -1.0}, "Bi 6s": {"electrons_per_atom": 1.6, "centre_eV": -11.76, "lower_mark_eV": -12.3, "upper_mark_eV": -4.7}, "Bi 6p": {"electrons_per_atom": 3.1, "centre_eV": -4.27, "lower_mark_eV": -5.8, "upper_mark_eV": -0.8}}, "states_at_the_fermi_level_per_eV_per_atom": 0.33, "mean_states_per_eV_per_atom_in_ranges_from_the_fermi_level": {"−1.5 to 0 eV": 1.12, "−0.3 to 0 eV": 0.32, "0 to 0.3 eV": 0.31, "0 to 1.5 eV": 0.32}, "shares_at_the_fermi_level_percent": {"Pd 4d": 53, "Bi 6p": 14, "Bi 6s": 2, "the rest": 31}, "states_at_the_fermi_level_per_eV_per_atom_of_its_element": {"Pd 4d": 0.24, "Bi 6s": 0.06, "Bi 6p": 0.52}}, "ground_state": {"method": "r²SCAN", "program": "our DFT code", "energy_above_hull_meV_per_atom": 85, "magnetic_order": "none"}, "notes_on_the_results": {"notes": ["Within 1.5 eV of the Fermi level the density of states, per eV and atom and averaged over about 0.1 eV, is highest (1.90) at the lower end of that range. Within 1.5 eV of the Fermi level it is lowest (0.27) at +1.25 eV.", "The remaining notes are on the crystal's structure and ground state.", "Another structure of this formula, one from Alexandria in space group C2/m, lies 59 meV per atom below the crystal."]}, "run_times": {"this_property": ["Our DFT code, r²SCAN single point with density of states (11 atoms, 8×8×8 k-mesh, 15×15×15 k-mesh for the density of states): 60 s on 16 vCPUs (Intel Xeon)."]}}